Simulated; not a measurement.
{"formula": "LaZnAl11O19", "space_group": "P6_3mc", "property": "piezoelectric response", "method": {"name": "r²SCAN, from the Berry phases and stresses of strained cells, the Born charges and the vibrations at Γ, at 0 K", "program": "dft", "known_error": "In our tests of r²SCAN on three crystals like wurtzite, d₃₃ was 2 to 20% from the measured one, and a soft crystal's coefficients, or those whose electrons' and atoms' parts largely cancel, can be much further off."}, "notes": ["The coefficients are the independent ones of one domain, in Voigt's notation, with x along a and y in the plane of a and b. e is for a held strain, and d for a free crystal. Both change sign in the inverted crystal.", "The remaining notes are on the crystal's structure and ground state.", "The gap in r²SCAN is typically 20 to 30% too narrow, by our tests."], "caution": "Some of these results are doubtful; see the notes after them.", "structure": {"cell": {"a": 5.585, "c": 22.091}, "sites": [["La", "2b", "1/3", "2/3", 0.0003], ["Zn", "2b", "1/3", "2/3", 0.2751], ["Al", "2a", 0, 0, 0.2509], ["Al", "2a", 0, 0, 0.4853], ["Al", "2b", "1/3", "2/3", 0.4367], ["Al", "2b", "1/3", "2/3", 0.558], ["Al", "2b", "1/3", "2/3", 0.7233], ["Al", "6c", 0.1673, 0.8327, 0.8558], ["Al", "6c", 0.1682, 0.8318, 0.1406], ["O", "2a", 0, 0, 0.103], ["O", "2a", 0, 0, 0.4019], ["O", "2b", "1/3", "2/3", 0.1863], ["O", "2b", "1/3", "2/3", 0.805], ["O", "6c", 0.1474, 0.8526, 0.305], ["O", "6c", 0.1566, 0.8434, 0.6976], ["O", "6c", 0.1805, 0.8195, 0.4976], ["O", "6c", 0.4935, 0.5065, 0.8998], ["O", "6c", 0.4962, 0.5038, 0.0966]], "relaxed_in": "r²SCAN", "starting_structure": "a guess, made by putting other elements into another crystal's structure, and relaxing or resizing it with learned potentials"}, "values": {"largest_longitudinal_e_C_per_m2": 0.53, "largest_longitudinal_d_pC_per_N": 1.8, "largest_shear_d_pC_per_N": 1.8, "size_of_hydrostatic_d_pC_per_N": 1.1, "largest_longitudinal_g_mV_m_per_N": 17.0, "largest_thickness_coupling_k2_percent": 0.8, "largest_shear_thickness_coupling_k2_percent": 0.4, "largest_clamped_film_e31f_C_per_m2": 0.23, "largest_harvesting_figure_GPa": 0.48, "e_C_per_m2": {"e15": 0.05, "e31": 0.02, "e33": -0.53}, "d_pC_per_N": {"d15": 0.5, "d31": 0.4, "d33": -1.8}, "elastic_constants_GPa": {"C11": 419, "C12": 167, "C13": 105, "C33": 329, "C44": 111}}, "ground_state": {"method": "r²SCAN", "program": "dft", "energy_above_hull_meV_per_atom": 0, "magnetic_order": "none"}, "notes_on_the_results": {"notes": ["The longitudinal e is largest in size along c, at −0.53 C/m². Of that, 0.00 comes from the electrons with the atoms held, and −0.53 from the atoms' shifts, to which the vibration at 237 cm⁻¹ (62% Al and 35% O, by kinetic energy) gives −0.93.", "A plate's most nearly longitudinal thickness vibration has a coupling k² of up to 0.8%, with the plate's normal along c. Along it, the static permittivity with the cell held is 12.1, and the stiffness against stretching is 329 GPa. A shear thickness vibration's k² is up to 0.4%, with the normal along any direction 33° from c. Its motion is along (x, y, z) = (0.80, 0.00, −0.60) if the normal lies between x and z, with an e of 0.24 C/m² in size and a stiffness at zero field of 130 GPa. The static permittivity along that normal is 12.3.", "In a film that its substrate holds in the plane, the transverse coefficient e₃₁,f, which is the charge on its faces for a stretch in the plane, is up to 0.23 C/m² in size, with the film's normal along any direction 58° from c. With that normal, e₃₁,f is −0.23 C/m² for a stretch along (x, y, z) = (−0.53, 0.00, 0.85) if the normal lies between x and z, against +0.01 for one across that. Of the −0.23, +0.01 comes from the electrons with the atoms held, and −0.24 from the atoms' shifts, to which the vibration at 237 cm⁻¹ (62% Al and 35% O, by kinetic energy) gives −0.31. The harvesting figure e₃₁,f²/ε is up to 0.48 GPa, with the normal along any direction 58° from c, where the film's relative permittivity is 12.5.", "In size, the largest longitudinal d is 1.8 pC/N, along c. The largest voltage coefficient g of a plate with electrodes on its faces, which is d over the free crystal's permittivity, both along its normal, is 17.0 mV m/N, along c. The largest shear coefficient of any cut is 1.8 pC/N in size, with the field along any direction 33° from c, and the shear in a plane that contains the field. The hydrostatic coefficient, which is the polarisation that an equal pressure on all sides gives, is 1.1 pC/N in size. For a field along the polar axis, in whichever sense gives the larger result, the least of the three principal strain coefficients is −0.4 pC/N. That is no further from zero than its error of 0.8 pC/N, so its sign isn't settled."]}, "run_times": {"this_property": ["r²SCAN DFPT Γ-point phonons, permittivity and Born charges with their ground state (64 atoms, 16 k-points, further k-points of its own for the field's response): 4.2 min on 16 vCPUs (Intel Xeon).", "r²SCAN single point with Berry-phase polarisation, 5 runs (64 atoms, 50 k-points): 24 to 44 s each on 16 vCPUs (Intel Xeon), summing to 2.5 min.", "Together these used 1.8 vCPU-hours."]}}